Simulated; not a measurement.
{"formula": "Pb2O(OH)I", "space_group": "C2/m", "property": "spin–orbit splittings at the band edges", "method": {"name": "r²SCAN with spin–orbit coupling", "program": "dft", "known_error": "In our tests on 11 semiconductors with no atom heavier than tellurium, r²SCAN's split-off energies were typically 5% under the measured ones (in Carrier and Wei, arXiv:cond-mat/0403409), while its gaps are usually too narrow, and its spin splittings have had only one test against measurement (Sakano et al., arXiv:1205.3005)."}, "notes": ["The bands, and so the gap, were made self-consistent with spin–orbit coupling, with no atom moved.", "The crystal has an inversion, which with time reversal keeps every level twofold, so no band's spins are split.", "Coordinates of k are in the reciprocal axes of the conventional cell.", "The remaining notes are on the crystal's structure and ground state.", "The gap in r²SCAN+rVV10 is typically 20 to 30% too narrow, by our tests.", "With spin–orbit coupling a gap in r²SCAN+rVV10 is usually too narrow, so it needn't be nearer the real one than the gap without."], "caution": "The crystal's structure or ground state is in some doubt; see the notes after the results.", "values": {"r²SCAN_gap_without_the_coupling_eV": 2.33, "r²SCAN_gap_with_the_coupling_eV": 1.99, "valence_top_at": "near k = (0.67, 0, −0.17)", "conduction_bottom_at": "zone-boundary point k = (1, 0, −0.5)", "valence_spin_splitting_meV": 0, "valence_spin_splitting_coefficient_α_eV_Å": 0, "conduction_spin_splitting_meV": 0, "conduction_spin_splitting_coefficient_α_eV_Å": 0}, "structure": {"cell": {"a": 15.592, "b": 4.112, "c": 9.867, "beta": 109.09}, "sites": [["Pb", "4i", 0.1657, 0, 0.0479], ["Pb", "4i", 0.176, 0, 0.6501], ["O", "4i", 0.2429, 0, 0.3289], ["O", "4i", 0.2482, 0, 0.8898], ["H", "4i", 0.1839, 0, 0.3429], ["I", "4i", 0.0115, 0, 0.2737]], "relaxed_in": "r²SCAN+rVV10", "starting_structure": "a calculated one from the Materials Project"}, "ground_state": {"method": "r²SCAN+rVV10", "program": "dft", "energy_above_hull_meV_per_atom": 116, "magnetic_order": "none"}, "notes_on_the_results": {"notes": ["Without the coupling, neither edge is a threefold level that lies clear of the other bands, so no split-off energy is given.", "The remaining notes are on the crystal's structure and ground state.", "Started from a learned potential's guess instead, DFT relaxes the crystal into another form, with space group C2/m and 25.16 Å³ per atom, which is 6 meV per atom lower, and which the energy above the hull doesn't count."]}, "run_times": {"this_property": ["r²SCAN single point, 2 runs (12 atoms): 9 s (36 k-points) and 18 s (135 k-points) on 4 vCPUs (AMD EPYC).", "r²SCAN single point with band energies (12 atoms, 36 k-points, bands at 86 k-points): 14 s on 16 vCPUs (AMD EPYC).", "r²SCAN single point with band energies (12 atoms, 36 k-points, bands at 38 k-points): 14 s on 4 vCPUs (AMD EPYC).", "r²SCAN+SOC single point with band energies (12 atoms, 36 k-points, with a search for the band edges over many further k-points): 15 s on 16 vCPUs (AMD EPYC).", "Together these used 10 vCPU-minutes."]}}